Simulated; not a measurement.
{"formula": "VPdAu", "space_group": "I4mm", "property": "Bader charges", "method": {"name": "r²SCAN, with Bader's analysis of the density", "program": "our DFT code", "known_error": "In our tests on over 100 crystals, our DFT code's and VASP's mean charges of an element differed by 0.01 e in the median, and by about 0.3 e at most, in perchlorates, where our DFT code's match a calculation with all the electrons."}, "notes": ["A Bader charge is not an oxidation state: in a salt it's usually smaller, and in an alloy it also counts how the atoms share the space.", "Our own script averages the atoms' charges, and gives any maximum of the density on a bond between two like atoms of a non-metal or metalloid to those atoms.", "Electrons between the atoms, as in an electride, count as an atom's unless the density has a maximum there.", "The values leave out spin–orbit coupling.", "The remaining notes are on the crystal's structure and ground state.", "r²SCAN can give a metal moments that are too large, or that the real one lacks, and can choose the wrong order.", "r²SCAN's large moments on V made several metals' volumes over 5% too large in our tests."], "caution": "The crystal's structure or ground state is in some doubt; see the notes after the results.", "structure": {"cell": {"a": 2.827, "c": 11.675}, "sites": [["V", "2a", 0, 0, 0], ["Pd", "2a", 0, 0, 0.3463], ["Au", "2a", 0, 0, 0.6663]], "relaxed_in": "r²SCAN", "starting_structure": "a calculated one from the Alexandria database"}, "values": {"mean_charges_e": {"V": 1.09, "Pd": -0.52, "Au": -0.56}, "mean_basin_volumes_Å3": {"V": 10.7, "Pd": 17.0, "Au": 18.9}}, "ground_state": {"method": "r²SCAN", "program": "our DFT code", "energy_above_hull_meV_per_atom": 25, "magnetic_order": "antiferromagnetic"}, "notes_on_the_results": {"notes": ["The remaining notes are on the crystal's structure and ground state.", "The crystal lies 25 meV per atom above another structure of this formula, one from Alexandria in space group C2/c.", "In its magnetic order, a distortion strains the crystal by up to 0.3%, which is averaged out in the structure that is given."]}, "run_times": {"this_property": ["Our DFT code, r²SCAN single point with Bader charges (6 atoms, 900 k-points, spin-polarised): 80 s on 4 vCPUs (AMD EPYC)."]}}